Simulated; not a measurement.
{"formula": "DyCoO3", "space_group": "Pnma", "property": "orbital make-up of the electronic states", "method": {"name": "r²SCAN+U (U = 2.3 eV on Co), with Löwdin's projections of the states", "program": "our DFT code", "known_error": "In our tests on eleven compounds of Cr to Ni, VASP's U, which acts on other orbitals than our DFT code's, gave the d states 1 to 9 points more of the valence edge, in one made the lowest empty state another band's, and moved the d states' centre up by up to 0.4 eV and the anion's p down by up to 0.6 in the five where those were compared, while another choice of orbitals often changes a share by 10 to 60% of itself."}, "notes": ["Our DFT code projects the states on free atoms' orbitals, made orthogonal by Löwdin's method, and our own script averages over energy, so counts and shares are approximate.", "A shell's centre is the mean energy of the middle 80% of its filled states, over all its element's atoms, and its marks are the means around their 10% and 90% points. Its count includes its share of the bonds, so a formally empty shell has one too.", "What a shell has below the lowest energy that is counted, as in the 2s bands of N, O and F, is left out, so its count can be short.", "Energies are from the valence-band top, and states are counted down to −12 eV. A shell may have gaps between its marks, so its centre is a mean and needn't be a level. Weight in a distant band can pull a mark far out, and the centre too.", "The U lowers the filled states of the shell that it acts on and raises the empty ones, so these figures depend on its size.", "The shares of the highest filled and the lowest empty state are means over any states that are degenerate with them. Those within 0.3 eV can differ, since a flatter band nearby can outweigh that state.", "The rest of the states lies in shells that aren't named, such as most elements' outer s, or in no orbital, as between the atoms. Most metals' empty p shells aren't projected on, so their neighbours' counts and shares take in part of that weight.", "The d shell of Dy is wide enough to take in part of the neighbours' states, so its weight in the filled states can be too high.", "The remaining notes are on the crystal's structure and ground state.", "Dy is calculated as trivalent, with its 4f electrons held in the core, so their moment and levels are left out. Its PAW file is pslibrary's, regenerated with an added f projector that was set by agreement with VASP.", "In a compound of low-spin Fe, Co or Ni without moments, the gap in r²SCAN+U can be too wide as well as too narrow."], "caution": "The crystal's structure or ground state is in some doubt; see the notes after the results.", "structure": {"cell": {"a": 5.402, "b": 7.362, "c": 5.132}, "sites": [["Dy", "4c", 0.0687, 0.25, 0.4818], ["Co", "4a", 0, 0, 0], ["O", "4c", 0.4749, 0.25, 0.5963], ["O", "8d", 0.2004, 0.5489, 0.6955]], "relaxed_in": "r²SCAN+U (U = 2.3 eV on Co)", "starting_structure": "a measured one from the Crystallography Open Database"}, "values": {"filled_shells": {"Dy 5d": {"electrons_per_atom": 1.2, "centre_eV": -3.15, "lower_mark_eV": -5.3, "upper_mark_eV": -0.8}, "Co 3d": {"electrons_per_atom": 7.1, "centre_eV": -2.19, "lower_mark_eV": -4.6, "upper_mark_eV": -0.2}, "O 2p": {"electrons_per_atom": 4.9, "centre_eV": -2.62, "lower_mark_eV": -5.0, "upper_mark_eV": -0.4}}, "shares_within_0.3_eV_of_the_valence_band_top_percent": {"O 2p": 53, "Co 3d": 43, "Dy 5d": 2, "the rest": 2}, "shares_within_0.3_eV_of_the_conduction_band_bottom_percent": {"Co 3d": 79, "O 2p": 14, "Dy 5d": 1, "the rest": 6}, "shares_of_the_highest_filled_state_percent": {"O 2p": 56, "Co 3d": 41, "Dy 5d": 1, "the rest": 1}, "shares_of_the_lowest_empty_state_percent": {"Co 3d": 83, "O 2p": 9, "Dy 5d": 2, "the rest": 5}}, "ground_state": {"method": "r²SCAN+U", "program": "our DFT code", "energy_above_hull_meV_per_atom": 0, "magnetic_order_without_4f_moments": "none"}, "notes_on_the_results": {"notes": ["The remaining notes are on the crystal's structure and ground state.", "Learned potentials relaxed some other structures of this formula and put them higher, and DFT didn't calculate them, so one may still be lower."]}, "run_times": {"this_property": ["Our DFT code, r²SCAN+U single point with density of states (20 atoms, 100 k-points, 880-point k-mesh for the density of states): 31 s on 16 vCPUs (AMD EPYC)."]}}